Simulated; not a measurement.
{"formula": "Pd3SbTe", "space_group": "Pmc2_1", "property": "Bader charges", "method": {"name": "r²SCAN, with Bader's analysis of the density", "program": "our DFT code", "known_error": "In our tests on over 100 crystals, our DFT code's and VASP's mean charges of an element differed by 0.01 e in the median, and by about 0.3 e at most, in perchlorates, where our DFT code's match a calculation with all the electrons."}, "notes": ["Sites are numbered by element in the order of the structure's list, and are given only where an element's atoms differ by 0.05 e or more.", "A Bader charge is not an oxidation state: in a salt it's usually smaller, and in an alloy it also counts how the atoms share the space.", "Our own script averages the atoms' charges, and gives any maximum of the density on a bond between two like atoms of a non-metal or metalloid to those atoms.", "Electrons between the atoms, as in an electride, count as an atom's unless the density has a maximum there.", "The values leave out spin–orbit coupling."], "values": {"mean_charges_e": {"Pd": -0.23, "Sb": 0.54, "Te": 0.14}, "charges_of_unlike_sites_e": {"Pd1": -0.17, "Pd2": -0.25, "Pd3": -0.26}, "mean_basin_volumes_Å3": {"Pd": 18.9, "Sb": 21.7, "Te": 28.7}}, "structure": {"cell": {"a": 4.29, "b": 7.619, "c": 6.56}, "sites": [["Pd", "2a", 0, 0.0677, 0], ["Pd", "2a", 0, 0.2993, 0.3803], ["Pd", "2b", 0.5, 0.1894, 0.6498], ["Sb", "2b", 0.5, 0.1419, 0.2437], ["Te", "2a", 0, 0.3632, 0.7772]], "relaxed_in": "r²SCAN", "starting_structure": "a calculated one from the Alexandria database"}, "ground_state": {"method": "r²SCAN", "program": "our DFT code", "energy_above_hull_meV_per_atom": 88, "magnetic_order": "none"}, "run_times": {"this_property": ["Our DFT code, r²SCAN single point with Bader charges (10 atoms, 420 k-points): 1.9 min on 4 vCPUs (Intel Xeon)."]}}